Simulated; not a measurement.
{"formula": "Sr2Rh3CuAs4", "space_group": "P-4m2", "property": "plasma frequency and Fermi velocity", "method": {"name": "r²SCAN", "program": "The DFT code and BoltzTraP2 26.3.1", "known_error": "In our tests on 28 metals, its plasma frequencies missed the measured ones by 13% in the median and were mostly too high, most of all in the magnets Fe and FeSn, at 1.7 and 2.6 times the measured."}, "notes": ["BoltzTraP2 interpolated the bands from 276 irreducible k-points. The sums over the Fermi surface are at 300 K, without spin–orbit coupling. The plasma frequency is Drude's, unscreened. All electrons are taken to have one mean free path λ, which isn't calculated. Correlations that make electrons heavier are left out."], "values": {"plasma_frequency_eV": 4.26, "rms_fermi_velocity_1e5_m_per_s": 4.92, "resistivity_times_mean_free_path_1e-16_ohm_m2": 14.1, "lowest_plasma_frequency_eV": 2.8, "highest_plasma_frequency_eV": 4.82, "resistivity_times_mean_free_path_along_best_axis_1e-16_ohm_m2": 11.1, "resistivity_times_mean_free_path_along_worst_axis_1e-16_ohm_m2": 30.0}, "structure": {"cell": {"a": 4.385, "c": 9.814}, "sites": [["Sr", "2g", 0, 0.5, 0.2517], ["Rh", "1a", 0, 0, 0], ["Rh", "2g", 0, 0.5, 0.6145], ["Cu", "1b", 0.5, 0.5, 0], ["As", "1c", 0.5, 0.5, 0.5], ["As", "1d", 0, 0, 0.5], ["As", "2g", 0, 0.5, 0.871]], "relaxed_in": "r²SCAN", "starting_structure": "a calculated one from the Alexandria database"}, "ground_state": {"method": "r²SCAN", "program": "dft", "energy_above_hull_meV_per_atom": 77, "magnetic_order": "none"}, "notes_on_the_results": {"notes": ["The plasma frequency is 4.82 eV in the ab plane and 2.80 along c, with a root mean square of 4.26. On their own k-mesh, these sums have 0.54 states per eV and atom at the Fermi level.", "The resistivity times λ is 11.1 × 10⁻¹⁶ Ω m² in the ab plane and 30.0 along c, with a harmonic mean of 14.1."]}, "run_times": {"this_property": ["r²SCAN single point with band energies (10 atoms, 256 k-points, bands at 50 k-points): 31 s on 4 vCPUs (AMD EPYC).", "r²SCAN single point with band energies, 4 runs (10 atoms, 256 k-points): from 15 s (bands at 126 k-points) to 36 s (bands at 320 k-points) on 16 vCPUs (AMD EPYC), summing to 1.8 min.", "BoltzTraP2, band interpolation and Boltzmann transport, 3 runs (10 atoms): from 3 s (7 bands, 50 irreducible k-points) to 5 s (7 bands, 276 irreducible k-points) on 4 vCPUs (Intel Xeon), summing to 13 s.", "Together these used 32 vCPU-minutes."]}}